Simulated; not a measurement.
{"formula": "CuFeSe2", "space_group": "P-42m", "property": "electronic permittivity and Born charges", "method": {"name": "HSE06 perturbation theory, with the ions held, on the structure from r²SCAN, in its magnetic order", "program": "dft", "known_error": "In our tests of HSE06 on 15 magnetic insulators, beside four in which it gave no value or didn't finish, the electronic permittivity was typically 6% from the measured one, and no crystal's mean error was much over 10%, except in two compounds of Eu, whose values were 20 and 51% too high."}, "notes": ["The structure's stability wasn't tested in HSE06.", "The remaining notes are on the crystal's structure and ground state.", "A real form can lie above another if it is made at high pressure or temperature. DFT can also misrank two forms, as r²SCAN puts rutile above anatase, and hcp Co above bcc.", "r²SCAN's large moments can open a gap in a chalcogenide or pnictide of Fe, Co or Ni that is really a metal, as FeSe is, though a real gap may also be over twice as wide.", "r²SCAN can choose the wrong magnetic order, or give one to a crystal that really has none."], "caution": "Some of these results are doubtful; see the notes after them.", "values": {"electronic_permittivity": null, "refractive_index": null, "principal_refractive_indices": null, "birefringence": null, "reflectance_below_the_gap": null, "electronic_polarisability_Å3_per_formula_unit": null, "electronic_permittivity_tensor": null, "born_charges_e": null}, "structure": {"cell": {"a": 5.53, "c": 5.45}, "sites": [["Cu", "1a", 0, 0, 0], ["Cu", "1c", 0, 0, 0.5], ["Fe", "2e", 0.5, 0, 0], ["Se", "4n", 0.2599, 0.2599, 0.2549]], "relaxed_in": "r²SCAN", "starting_structure": "a measured one from the Crystallography Open Database"}, "ground_state": {"method": "r²SCAN", "program": "dft", "energy_above_hull_meV_per_atom": 25, "magnetic_order": "antiferromagnetic"}, "notes_on_the_results": {"notes": ["The numbers that follow are only as calculated, and are too unsure to count as results. The response to a field didn't converge with the k-points of our usual mesh, and a run on a finer one gave no result.", "Electronic permittivity ε∞, with the ions held: 10.35 in the plane of a and b and 8.20 along c, with a mean of 9.63. Well below the gap and above the vibrations, the mean gives a refractive index of 3.103, and the birefringence is 0.354, with the lower index for a field along c.", "Born charges in e, as means over directions: Cu1 +0.25 (principal values +0.05, +0.05 and +0.66), Cu2 +0.84, Fe +2.44 (principal values +1.32, +2.18 and +3.83), Se −1.49 (principal values −2.81, −1.10 and −0.57).", "Where the gap without exact exchange is narrow or closed, as it is here, HSE06's electronic permittivity can be far off.", "The remaining notes are on the crystal's structure and ground state.", "The crystal's relaxation began in space group P-42c with 16 atoms in the primitive cell, and ended within 0.03 Å of the higher symmetry of space group P-42m.", "The crystal lies 25 meV per atom above another structure of this formula, one from our own calculations in space group P-42m too but with its atoms arranged differently."]}, "run_times": {"this_property": ["HSE06 single point (16 atoms, 32 k-points, spin-polarised): 91 s on 16 vCPUs (AMD EPYC).", "HSE06 DFPT permittivity and Born charges with their ground state (16 atoms, 32 k-points, spin-polarised): 50 min on 32 vCPUs (AMD EPYC).", "PBEsol+U single point, 4 runs (16 atoms, spin-polarised): from 17 s (16 k-points, light settings) to 93 s (128 k-points) on 4 vCPUs (AMD EPYC), summing to 2.6 min.", "PBEsol+U search for the lowest filling of the orbitals (16 atoms, 8 k-points, spin-polarised, light settings): 20 s on 4 vCPUs (AMD EPYC).", "PBEsol+U single point with band energies, 2 runs (16 atoms, 128 k-points, spin-polarised): 27 s (bands at 9 k-points) and 71 s (bands at 98 k-points) on 16 vCPUs (AMD EPYC).", "HSE06 DFPT permittivity and Born charges with their ground state, unfinished (16 atoms, 128 k-points, spin-polarised): 10 h on 32 vCPUs (AMD EPYC).", "Together these used 348 vCPU-hours."]}}